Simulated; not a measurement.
{"property": "core-level binding energies and their shifts (XPS)", "surface": "bare NiSi(010), in the setting Pnma, whose b is the shortest axis", "species": "Ti(OiPr)4 (tetraisopropoxotitanium), adsorbed whole. Its Ti is bonded to 1 Si of the surface; 2 of its O are each bonded to 1 Si of the surface; 1 of its O is bonded to 1 Ni of the surface.", "structure_from": "r²SCAN+rVV10 in our DFT code relaxed it, after a search with a learned potential. It's the lowest structure found in which the adsorbate stays whole, and its reactions, which may lead lower, weren't searched for. In that functional it lies at -3.59 eV from the clean slab and the free adsorbate.", "series": ["Core levels after adsorption of compounds of Ti on bare NiSi(010), in the setting Pnma, whose b is the shortest axis, changing the ligands"], "slab": "The slab was cut from the bulk crystal, with 5 atomic layers. The lowest 2 are held at the bulk's places. Its pattern was then repeated in a wider cell. Here its cell has 80 Ni, 80 Si, Ti, 12 C, 4 O and 28 H in all, on 2.26 nm², which makes 0.44 of the added species per nm². This five-layer slab takes a (1×2) distortion of up to 0.5 Å, which is calculated and not a measured one, and an adsorbate can change it. The clean face is metastable, as a rearranged form of a slab of 80 atoms lies about 0.1 eV lower in r²SCAN+rVV10.", "definition": "A binding energy is the energy that takes one electron out of that atom's core shell, with the other electrons relaxed and the nuclei held, as in the main line of an X-ray photoelectron spectrum (XPS). It counts from the Fermi level. For a shift from a gas, the clean face's work function is added. A shift is this line less the other, so that a positive one is a higher binding energy. Its initial-state part is the change in the depth of the shell's Kohn–Sham level without a hole, and its final-state part is the rest, which is negative where the hole is better screened. Satellites, multiplets and vibrations are left out.", "method": "Plane-wave PAW DFT in VASP 6.6.1, in r²SCAN, RPBE and PBEsol, all on that one structure, with a cutoff of 450 eV, real-space projectors, Gaussian smearing of 0.15 eV, a shifted 2×2 mesh, and the Coulomb kernel cut off across the vacuum. The PAW files are Ni, Si_GW, Ti_sv, C, O and H. Each energy is the difference of two self-consistent total energies, with and without the hole (ΔSCF). The hole is spherical and has no spin, and the rest of the core is frozen. The runs have no spin. The electron goes to the Fermi level. Our own classical correction, for a charge and its mirror image with the calculated dipole, takes out the repulsion of the hole's periodic images. Charges are Bader's, from critic2, and count the hole's own. They're only a rough guide to a shift, since a hole makes its atom's basin swell, and the border between two atoms of one element moves easily. So a species' gain of Bader electrons overstates what the hole draws from the slab, most of all where its atom is bonded to the surface. A bond here is a distance within about 0.4 Å of the sum of two covalent radii.", "scale": "The calculation gives only differences, so each functional is made to match one measured line of each element, which no shift depends on: Ti 2p3/2 at 453.8 eV from the Fermi level in titanium (as given by the X-Ray Data Booklet); O 1s at 539.9 eV in H2O gas (as given by Ozaki et al., 2016); C 1s at 290.84 eV in CH4 gas (as given by Wang and Chong, 2025); Ni 2p3/2 at 852.8 eV from the Fermi level in NiAl (as given by Hsu et al., 1988); Si 2p3/2 at 107.1 eV in SiH4 gas (our estimate from the 107.3 eV that Ozaki et al., 2016 give for Si 2p, which we take for the doublet's centre).", "known_errors": "Our lab check was on faces of metals, clean and with atoms or small molecules. r²SCAN missed 19 measured shifts of the substrate's own top atoms by 0.07 eV on average, or 20% of their mean size (RPBE by 0.06 eV and PBEsol by 0.06 eV), and by 0.1 at most, and had the right sign in 15 of the 15 of 0.2 eV or more. It missed 34 binding energies by 0.20 eV on average, or 0.05% (RPBE by 0.26 eV and PBEsol by 0.27 eV), and by 0.7 at most. In a change of those from one species or surface to another it missed by 0.29 eV, or 23% of the changes' mean size. That met our own marks. It had no case like this one, with such a species on this sort of substrate, so these values' errors may be larger. A transition metal's own line in a compound is less sure: r²SCAN missed 6 measured shifts of Ti, Cr, Fe and Co between gases by 0.45 eV on average, or 18% (HSE06 by 0.30 eV). The scale of Ti and Ni is set in a metallic crystal, and carries over to other materials less well. On such scales r²SCAN's binding energies of gases were off from measurements by -0.1 to +0.1 eV for Sn, -1.2 to -0.3 eV for Ti, -1.1 to -0.3 eV for Cr, +0.3 to +0.4 eV for Fe and +0.2 to +0.9 eV for Co (at most 0.3%), and no other element was tested. A distance between such a line and another element's has that error too, and shifts between like compounds should be surer. On the molecules by which we chose the PAW files, r²SCAN's shifts differed on average from those of all-electron PySCF, whose whole core relaxes, by 0.09 eV for Ti (3%; 3 molecules; 0.10 eV in the final-state part alone), 0.03 eV for O (2%; 8 molecules; 0.05 eV in the final-state part alone), 0.05 eV for C (1%; 10 molecules; 0.03 eV in the final-state part alone), 0.08 eV for Ni (8%; 3 molecules; 0.23 eV in the final-state part alone) and 0.18 eV for Si (7%; 6 molecules; 0.11 eV in the final-state part alone). In tests on Al, Cu or Ru, a line moved by 0.02 eV on average and 0.07 at most with the holes twice as far apart, at the same coverage (6 holes, in PBEsol); by 0.01 eV on average and 0.02 at most with a finer k-mesh (6 holes, in PBEsol); by 0.04 eV on average and 0.14 at most with a cutoff of 600 eV and exact projectors (6 holes, in r²SCAN). At the top of a tall species the holes' distance moved one by 0.11 eV. No thicker slab of a metal was tested. No shift of a surface species from a free molecule was checked against measurements, and such a one also has the error of the face's vacuum level. The lines are for this coverage, and include the field of the species in the other cells. In three PBEsol tests outside metals, a quarter of the coverage moved a line by 0.14 to 0.37 eV, or 14 to 27% of the species' change to the vacuum level. A line also depends on its structure: bonds 0.02 Å shorter moved one molecule's Hf 4f by 0.22 eV.", "doubts_on_the_structure": ["It counts as whole, but has 1 Ti–O bond stretched by over 18%, and so has gone part of the way to a reaction."], "substrate": {"about": "Its own lines are of a hole in a supercell of 96 atoms of the bulk crystal, at the slab's calculated lattice. The scales' crystals have lattices of their own, so even a pure metal's line can differ a little from the one that sets its scale.", "binding_energy_eV": {"Ni 2p3/2": {"r²SCAN": 853.74, "RPBE": 853.68, "PBEsol": 853.66}, "Si 2p3/2": {"r²SCAN": 99.57, "RPBE": 99.68, "PBEsol": 99.77}}, "clean_face's_work_function_eV": {"r²SCAN": 4.72, "RPBE": 4.54, "PBEsol": 4.73}, "work_function_with_the_species_in_r²SCAN_eV": 3.55}, "lines": [{"line": "Ti 2p3/2", "atom": "Ti1", "which_is": "Ti in Ti(OiPr)4, bonded to 4 O, and to Si of the surface", "atoms_like_it_with_itself": 1, "bond_lengths_ang": {"O": [1.76, 1.89, 2.07, 2.19], "surface Si": [2.63]}, "height_over_the_clean_face's_outermost_heavy_atom_ang": 1.9, "doubt": "So cases with and without spin compare poorly.", "binding_energy_eV": {"RPBE": 455.65, "PBEsol": 455.63}, "shifts": [{"from": "free Ti(OiPr)4's Ti bonded to 4 O", "eV": {"PBEsol": -1.62}, "initial-state_part_in_r²SCAN_eV": 1.93, "final-state_part_in_r²SCAN_eV": -3.74}], "in_r²SCAN": {"bader_charge_without_and_with_the_hole_e": [1.98, 1.6], "species'_gain_of_bader_electrons_with_the_hole": 1.23, "correction_for_the_hole's_images_already_included_eV": 0.0}}, {"line": "O 1s", "atom": "O2", "which_is": "O in Ti(OiPr)4, bonded to C and Ti, and to Si of the surface", "atoms_like_it_with_itself": 2, "bond_lengths_ang": {"C": [1.47], "Ti": [2.19], "surface Si": [1.76]}, "height_over_the_clean_face's_outermost_heavy_atom_ang": 1.6, "binding_energy_eV": {"r²SCAN": 532.25, "RPBE": 532.17, "PBEsol": 532.32}, "shifts": [{"from": "free Ti(OiPr)4's O bonded to C and Ti", "eV": {"r²SCAN": 0.65, "RPBE": 0.53, "PBEsol": 0.62}, "initial-state_part_in_r²SCAN_eV": 2.52, "final-state_part_in_r²SCAN_eV": -1.87}], "in_r²SCAN": {"bader_charge_without_and_with_the_hole_e": [-1.37, -0.84], "species'_gain_of_bader_electrons_with_the_hole": 0.47, "range_of_the_like_atoms'_initial-state_shifts_from_this_one_eV": [0.0, 0.14], "correction_for_the_hole's_images_already_included_eV": -0.01}}, {"line": "C 1s", "atom": "C3", "which_is": "C in Ti(OiPr)4, bonded to H, O and 2 C", "atoms_like_it_with_itself": 4, "bond_lengths_ang": {"H": [1.1], "O": [1.47], "C": [1.51, 1.51]}, "height_over_the_clean_face's_outermost_heavy_atom_ang": 2.5, "binding_energy_eV": {"r²SCAN": 286.7, "RPBE": 286.62, "PBEsol": 286.65}, "shifts": [{"from": "free Ti(OiPr)4's C bonded to H, O and 2 C", "eV": {"r²SCAN": -0.33, "RPBE": -0.47, "PBEsol": -0.4}, "initial-state_part_in_r²SCAN_eV": 1.65, "final-state_part_in_r²SCAN_eV": -1.98}], "in_r²SCAN": {"bader_charge_without_and_with_the_hole_e": [0.44, -0.64], "species'_gain_of_bader_electrons_with_the_hole": 0.5, "range_of_the_like_atoms'_initial-state_shifts_from_this_one_eV": [-0.28, 0.11], "correction_for_the_hole's_images_already_included_eV": -0.02}}, {"line": "O 1s", "atom": "O4", "which_is": "O in Ti(OiPr)4, bonded to C and Ti, and to Ni of the surface", "atoms_like_it_with_itself": 1, "bond_lengths_ang": {"C": [1.44], "Ti": [1.89], "surface Ni": [2.01]}, "height_over_the_clean_face's_outermost_heavy_atom_ang": 2.1, "binding_energy_eV": {"r²SCAN": 531.4, "RPBE": 531.38, "PBEsol": 531.55}, "shifts": [{"from": "free Ti(OiPr)4's O bonded to C and Ti", "eV": {"r²SCAN": -0.2, "RPBE": -0.26, "PBEsol": -0.15}, "initial-state_part_in_r²SCAN_eV": 1.99, "final-state_part_in_r²SCAN_eV": -2.19}], "in_r²SCAN": {"bader_charge_without_and_with_the_hole_e": [-1.15, -0.74], "species'_gain_of_bader_electrons_with_the_hole": 0.62, "correction_for_the_hole's_images_already_included_eV": -0.01}}, {"line": "O 1s", "atom": "O5", "which_is": "O in Ti(OiPr)4, bonded to C and Ti", "atoms_like_it_with_itself": 1, "bond_lengths_ang": {"C": [1.43], "Ti": [1.76]}, "height_over_the_clean_face's_outermost_heavy_atom_ang": 3.4, "binding_energy_eV": {"r²SCAN": 531.78, "RPBE": 531.71, "PBEsol": 531.88}, "shifts": [{"from": "free Ti(OiPr)4's O bonded to C and Ti", "eV": {"r²SCAN": 0.18, "RPBE": 0.07, "PBEsol": 0.18}, "initial-state_part_in_r²SCAN_eV": 2.3, "final-state_part_in_r²SCAN_eV": -2.12}], "in_r²SCAN": {"bader_charge_without_and_with_the_hole_e": [-1.12, -0.71], "species'_gain_of_bader_electrons_with_the_hole": 0.68, "correction_for_the_hole's_images_already_included_eV": -0.03}}, {"line": "C 1s", "atom": "C6", "which_is": "C in Ti(OiPr)4, bonded to 3 H and C", "atoms_like_it_with_itself": 8, "bond_lengths_ang": {"H": [1.09, 1.09, 1.09], "C": [1.51]}, "height_over_the_clean_face's_outermost_heavy_atom_ang": 3.4, "binding_energy_eV": {"r²SCAN": 285.3, "RPBE": 285.33, "PBEsol": 285.24}, "shifts": [{"from": "free Ti(OiPr)4's C bonded to 3 H and C", "eV": {"r²SCAN": -0.13, "RPBE": -0.23, "PBEsol": -0.2}, "initial-state_part_in_r²SCAN_eV": 1.41, "final-state_part_in_r²SCAN_eV": -1.54}], "in_r²SCAN": {"bader_charge_without_and_with_the_hole_e": [0.17, -1.11], "species'_gain_of_bader_electrons_with_the_hole": 0.4, "range_of_the_like_atoms'_initial-state_shifts_from_this_one_eV": [-0.39, 0.22], "correction_for_the_hole's_images_already_included_eV": -0.05}}, {"line": "Ni 2p3/2", "atom": "Ni7", "which_is": "surface Ni bonded to 4 Si, and to O of the species", "atoms_like_it_with_itself": 1, "bond_lengths_ang": {"Si": [2.25, 2.3, 2.32, 2.36], "species O": [2.01]}, "height_over_the_clean_face's_outermost_heavy_atom_ang": 0.2, "binding_energy_eV": {"r²SCAN": 852.99, "RPBE": 852.95, "PBEsol": 852.96}, "shifts": [{"from": "the substrate's own line", "eV": {"r²SCAN": -0.75, "RPBE": -0.72, "PBEsol": -0.7}, "initial-state_part_in_r²SCAN_eV": -0.7, "final-state_part_in_r²SCAN_eV": -0.05}], "in_r²SCAN": {"bader_charge_without_and_with_the_hole_e": [-0.31, 0.04], "correction_for_the_hole's_images_already_included_eV": 0.0}}, {"line": "Si 2p3/2", "atom": "Si8", "which_is": "surface Si bonded to 4 Ni and Si, and to O of the species", "atoms_like_it_with_itself": 2, "bond_lengths_ang": {"Ni": [2.27, 2.39, 2.4, 2.41], "Si": [2.46], "species O": [1.76]}, "height_over_the_clean_face's_outermost_heavy_atom_ang": 0.1, "binding_energy_eV": {"r²SCAN": 99.98, "RPBE": 100.04, "PBEsol": 100.13}, "shifts": [{"from": "the substrate's own line", "eV": {"r²SCAN": 0.42, "RPBE": 0.36, "PBEsol": 0.37}, "initial-state_part_in_r²SCAN_eV": 0.26, "final-state_part_in_r²SCAN_eV": 0.16}], "in_r²SCAN": {"bader_charge_without_and_with_the_hole_e": [0.87, 0.2], "range_of_the_like_atoms'_initial-state_shifts_from_this_one_eV": [0.0, 0.08], "correction_for_the_hole's_images_already_included_eV": 0.0}}, {"line": "Si 2p3/2", "atom": "Si9", "which_is": "surface Si bonded to 4 Ni and Si, and to Ti of the species", "atoms_like_it_with_itself": 1, "bond_lengths_ang": {"Ni": [2.27, 2.41, 2.42, 2.45], "Si": [2.48], "species Ti": [2.63]}, "height_over_the_clean_face's_outermost_heavy_atom_ang": 0.2, "binding_energy_eV": {"r²SCAN": 98.71, "RPBE": 98.84, "PBEsol": 98.99}, "shifts": [{"from": "the substrate's own line", "eV": {"r²SCAN": -0.86, "RPBE": -0.84, "PBEsol": -0.78}, "initial-state_part_in_r²SCAN_eV": -0.76, "final-state_part_in_r²SCAN_eV": -0.1}], "in_r²SCAN": {"bader_charge_without_and_with_the_hole_e": [0.01, -0.7], "correction_for_the_hole's_images_already_included_eV": 0.0}}], "agreement_of_the_functionals": {"shifts_whose_sign_they_agree_on": 8, "shifts_whose_sign_they_disagree_on": 0, "other_shifts_within_0.1_eV_of_zero_in_one_or_more": 1, "their_mean_span": "0.11 eV, or 18% of the shifts' mean size"}, "clean_face's_top_atoms'_binding_energies_in_r²SCAN_eV": ["Si bonded to 4 Ni and Si, 0.0 Å deep: 98.99", "Ni bonded to 4 Si, 0.0 Å deep: 852.90", "Si bonded to 5 Ni, 0.0 Å deep: 99.49", "Ni bonded to 5 Si, 0.1 Å deep: 852.82", "Ni bonded to 6 Si, 1.4 Å deep: 853.49", "Si bonded to 6 Ni and Si, 1.7 Å deep: 99.35", "Ni bonded to 6 Si, 2.0 Å deep: 853.55"], "structure": {"about": "In Å, with z along the outward normal. The atoms with lines are numbered, and the rest of the species and the slab's nearest atoms follow.", "cell_ang": [[15.057, 0.0, 0.0], [-1.294, 15.001, 0.0], [0.0, 0.0, 24.0]], "atoms": ["Ti1 0.00 0.00 0.00", "O2 1.62 1.44 -0.30", "C3 -2.33 -2.24 0.55", "O4 1.33 -1.34 0.18", "O5 -0.57 0.74 1.50", "C6 -1.53 -3.11 1.50", "Ni7 1.37 -1.88 -1.76", "Si8 2.43 1.57 -1.85", "Si9 -1.17 1.55 -1.78", "C -3.25 -1.27 1.24", "O -1.41 -1.49 -0.31", "H -0.88 -3.78 0.94", "H -0.93 -2.49 2.17", "H -2.22 -3.72 2.10", "H -2.90 -2.88 -0.13", "H -2.69 -0.66 1.96", "H -3.73 -0.60 0.52", "H -4.03 -1.81 1.77", "C 2.13 -1.11 2.47", "C 2.29 -1.81 1.14", "C 2.16 -3.31 1.32", "H 2.32 -0.04 2.39", "H 1.12 -1.26 2.86", "H 2.84 -1.52 3.18", "H 3.27 -1.58 0.71", "H 2.09 -3.82 0.36", "H 3.03 -3.70 1.85", "H 1.26 -3.55 1.90", "C -1.18 0.96 3.81", "C -1.03 1.67 2.47", "C -2.30 2.34 1.99", "H -1.46 1.69 4.58", "H -1.97 0.21 3.76", "H -0.25 0.48 4.10", "H -0.25 2.43 2.57", "H -3.11 1.62 1.89", "H -2.15 2.81 1.02", "H -2.61 3.11 2.70", "C 1.57 3.58 0.88", "C 2.09 2.17 0.89", "C 3.60 2.09 1.04", "H 1.74 4.06 1.85", "H 0.50 3.61 0.65", "H 2.09 4.18 0.12", "H 1.63 1.63 1.72", "H 3.89 2.51 2.01", "H 3.96 1.06 0.98", "H 4.11 2.68 0.27", "Si -0.92 -2.08 -1.89", "Si 1.36 -3.17 -3.60", "Ni -1.15 3.81 -1.93", "Ni 4.68 1.88 -1.97", "Si 1.65 -0.22 -3.35", "Si 3.51 -2.84 -2.07", "Ni 0.64 2.00 -3.38", "Ni 3.59 -0.52 -2.11", "Ni 2.78 3.48 -3.27", "Ni -0.62 -0.24 -3.31", "Ni -3.41 2.44 -2.03", "Si -2.84 0.62 -3.37", "Si 2.20 5.38 -2.06", "Ni 0.07 -4.23 -2.09", "Si -4.68 -2.12 -2.04", "Ni -4.53 0.08 -2.00", "Si 2.45 -5.41 -2.03", "Si 4.79 0.51 -3.68", "Si -2.50 3.73 -3.66", "Si 2.10 1.96 -5.16", "Ni -2.78 -1.69 -3.35", "Ni -2.16 -5.59 -1.97", "Si -0.83 1.19 -5.14", "Ni 0.91 -1.56 -5.20"]}, "run_times": ["the ground state of a slab in VASP, in PBEsol and then RPBE and then r²SCAN (205 atoms): 2,712 s on 32 vCPUs (AMD EPYC).", "a core hole of a slab in VASP, in PBEsol and then RPBE and then r²SCAN, 9 runs (205 atoms): 1,721 to 3,628 s each on 32 vCPUs (AMD EPYC, Intel Xeon)."]}